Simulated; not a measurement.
{"material": "amorphous SiO₂/largely crystalline HfO₂ with an oxide layer of 75% La and 25% Lu", "family": "dipole layers between amorphous silica and largely crystalline hafnia", "design": {"dopant": "Lu", "codopant": "La", "share": 75}, "added_cations_1e14_per_cm2": {"La": 5.44, "Lu": 1.81}, "method": "Learned potentials made this structure. NEP89 quenched the two films, and PET-MAD relaxed them, and then, with every mass set to 25 u, melted the middle of the stack at 5000 K, held it at 3200 K for 4.5 ps, cooled it to 1400 K in 9 ps and then to 100 K, and relaxed it. r²SCAN at 500 eV (PAW, Γ point, dipole correction) then relaxed it for up to 12 steps, towards 0.12 eV/Å. Atoms tagged 0 stayed where the potentials put them, and those tagged 2 moved as one body. The undoped stacks' and crystalline oxides' values were calculated beforehand in the DFT code, with the same PAW files. A threshold shift is the vacuum step of a blank, which is the same stack with a layer of HfO₂, less this stack's.", "check_against_measurements": "This method missed its check: for six elements, differences between mean shifts were 0.32 V off, where 0.25 was allowed and predicting no change gives 0.44. That supports a large change's direction, and not its size. The other quantities are unchecked. No measured shift was compared for Lu.", "limits": "There is no silicon channel, gate metal or fixed charge, and the layer was put at the interface by hand. The potentials have no explicit long-range electrostatics. PET-MAD's energies favour large dipoles more than r²SCAN's do, so it probably exaggerates differences between layers. The slab's free faces can set its gap. The melt's height is fixed by an assumed volume for each oxide, which the added thickness mostly repeats.", "note": "This is one small glass. Its step scatters from glass to glass by 0.6 to 1.2 V, depending on the layer, so only the mean of many is a prediction. A state's shares are as the DFT code divides it among the atoms, and another division would give other shares.", "zero_of_the_shifts": "The blank only adds HfO₂ to HfO₂, which should shift nothing, yet its vacuum step lies 0.26 ± 0.05 V from that of the stack with no layer, for an unknown cause. So the zero of these shifts is unsure by about that much, and those from the blank were mostly more negative than the measured ones.", "threshold_shift_of_all_cells_V": {"mean": -0.518, "standard_error": 0.065, "cells": 128, "mean_from_the_stack_with_no_layer": -0.254}, "r2SCAN": {"vacuum_step_hafnia_less_silica_eV": -0.215, "slab_gap_eV": 4.183, "highest_filled_state_shares": {"O": 0.93, "Si": 0.02, "Hf": 0.0, "La": 0.03, "Lu": 0.01}, "lowest_empty_state_shares": {"O": 0.67, "Si": 0.22, "Hf": 0.03, "La": 0.08, "Lu": 0.01}, "threshold_shift_V": -0.332, "largest_force_left_eV_per_angstrom": 0.054, "dopants": {"La": {"effective_coordination_number": 4.97, "oxygen_bond_angstrom": 2.414, "share_of_its_oxygens_on_Si": 0.54, "share_of_its_oxygens_on_Hf": 0.5}, "Lu": {"effective_coordination_number": 5.98, "oxygen_bond_angstrom": 2.247, "share_of_its_oxygens_on_Si": 0.25, "share_of_its_oxygens_on_Hf": 0.67}}, "Si_O_Si_bridges": 41, "oxygens_on_one_Si": 14, "O_O_bonds": 0}, "structure_from_the_learned_potentials": {"cell_angstrom": [10.5, 10.5, 29.0], "elements": "O O Si Si O O O O O Si O O O Si Si Si O O Si O Si O O Si O Si O Si O O O O O O O Si Si O Si O Si Si Si O O O Si Si O Si O O O O Si O O Si O O O O O O Si O O O O O Si O Hf O O O O Hf Hf Hf O O O O O Hf O Hf O Hf O O O O Hf Hf O O Hf O O O Hf Hf Hf O O O O Hf O O Hf O O Hf Hf O O O O O O O O Hf O Hf O O O O Hf O O O Hf Hf O Hf O O Hf O O La O O O O La O O La O La La Lu O O O O Lu La", "tags": "01011100010100111110101100111011011000000010000101000001101110110101001122121222111121212111222212121112122211222112112212211112111212212221121211111111111111111111", "positions_angstrom": [[4.548, 9.423, 6.106], [9.709, 3.636, 9.186], [1.286, 8.733, 8.715], [1.482, 0.923, 9.633], [8.567, 4.1, 14.162], [3.034, 0.994, 10.12], [8.358, 1.677, 8.276], [8.595, 7.397, 7.57], [8.01, 4.345, 7.382], [4.193, 6.875, 10.057], [7.079, 8.586, 5.617], [0.531, 1.691, 10.708], [4.397, 6.359, 8.493], [4.321, 5.8, 6.997], [2.632, 5.301, 15.784], [4.313, 9.091, 12.09], [8.958, 8.968, 9.695], [4.98, 7.833, 12.952], [0.084, 3.291, 10.502], [0.946, 1.65, 8.259], [9.361, 7.529, 8.992], [2.76, 8.645, 8.028], [5.869, 1.297, 9.49], [4.023, 3.205, 12.52], [8.089, 6.135, 5.39], [7.242, 4.876, 6.037], [1.354, 4.599, 15.072], [4.332, 1.862, 9.657], [4.26, 8.477, 10.534], [6.336, 0.711, 5.134], [3.948, 5.837, 15.015], [2.728, 6.406, 10.58], [6.229, 2.314, 7.174], [3.182, 4.133, 16.828], [0.842, 5.483, 12.517], [0.662, 1.818, 6.648], [0.393, 9.435, 6.041], [3.767, 2.085, 8.108], [6.037, 2.273, 5.576], [2.039, 2.406, 6.072], [8.977, 3.139, 7.845], [6.831, 1.205, 8.174], [6.516, 0.321, 13.384], [0.237, 0.528, 5.742], [6.647, 10.227, 7.553], [4.456, 2.57, 5.435], [3.451, 2.866, 6.691], [8.741, 8.212, 11.17], [1.895, 8.942, 5.599], [2.022, 5.228, 11.483], [9.952, 2.892, 6.563], [6.951, 3.549, 5.065], [3.434, 4.455, 6.973], [9.718, 8.455, 5.447], [8.378, 7.651, 5.982], [4.56, 2.875, 10.922], [1.47, 4.107, 10.394], [3.227, 8.516, 6.454], [7.37, 1.626, 12.845], [9.668, 3.555, 11.779], [2.914, 9.417, 12.817], [3.613, 6.975, 6.126], [5.36, 3.522, 13.39], [5.469, 6.23, 10.873], [6.135, 9.835, 6.056], [8.923, 6.699, 10.352], [0.512, 7.299, 8.892], [7.189, 8.174, 11.629], [0.296, 9.447, 7.654], [5.799, 5.492, 6.431], [6.169, 7.031, 12.15], [1.257, 9.822, 9.913], [1.421, 0.06, 22.406], [5.256, 8.814, 21.926], [1.12, 7.184, 20.25], [0.053, 0.064, 23.878], [8.862, 5.384, 18.176], [9.258, 1.81, 23.506], [1.421, 7.06, 22.404], [9.258, 8.808, 23.508], [3.9, 0.044, 19.9], [9.125, 0.207, 19.707], [3.853, 6.838, 19.721], [6.337, 8.836, 18.257], [5.301, 7.063, 23.884], [7.686, 7.048, 18.38], [8.113, 0.06, 23.934], [5.177, 5.316, 19.87], [2.533, 1.81, 22.122], [10.184, 5.253, 19.733], [3.72, 1.822, 18.16], [5.392, 10.308, 12.294], [0.054, 7.063, 23.879], [8.113, 3.56, 23.933], [4.006, 8.808, 23.509], [6.67, 7.06, 22.411], [3.905, 3.713, 19.807], [0.006, 5.316, 21.921], [2.52, 0.05, 18.35], [7.781, 1.81, 22.122], [3.123, 2.129, 13.307], [9.14, 7.071, 19.969], [10.475, 3.948, 13.731], [1.421, 3.56, 22.405], [5.002, 8.778, 19.748], [8.113, 7.059, 23.935], [5.302, 0.062, 23.883], [7.782, 5.311, 22.121], [1.312, 5.257, 18.516], [5.097, 1.774, 19.776], [7.784, 8.809, 22.122], [5.302, 3.562, 23.885], [4.005, 5.309, 23.511], [1.149, 1.79, 18.249], [0.721, 9.208, 14.766], [4.006, 1.809, 23.511], [7.59, 10.45, 18.402], [6.403, 7.068, 20.235], [0.007, 8.814, 21.922], [5.255, 5.315, 21.927], [3.591, 8.745, 18.16], [0.053, 3.561, 23.877], [2.861, 3.561, 23.933], [2.894, 0.106, 16.3], [1.17, 3.48, 20.317], [10.43, 1.766, 19.87], [6.402, 3.587, 20.248], [6.67, 0.059, 22.411], [6.383, 0.007, 20.276], [9.223, 3.332, 19.57], [6.172, 5.44, 18.129], [2.861, 0.06, 23.933], [2.232, 7.197, 18.537], [0.006, 1.815, 21.92], [2.534, 8.81, 22.118], [1.176, 0.024, 20.246], [9.257, 5.31, 23.507], [6.67, 3.56, 22.411], [5.255, 1.815, 21.927], [2.368, 3.435, 18.57], [8.893, 8.74, 18.092], [2.86, 7.06, 23.932], [10.227, 8.83, 19.758], [2.533, 5.31, 22.12], [9.748, 8.78, 12.248], [0.686, 0.014, 12.933], [1.072, 8.879, 18.222], [5.829, 0.895, 14.759], [2.16, 6.709, 16.54], [6.91, 5.944, 13.036], [4.062, 1.994, 15.562], [7.672, 9.852, 13.975], [6.968, 3.373, 16.202], [2.838, 8.591, 15.179], [7.615, 7.102, 16.301], [6.311, 5.411, 15.317], [8.974, 8.874, 15.55], [8.08, 1.977, 15.005], [3.261, 4.601, 12.294], [8.374, 0.507, 16.62], [10.29, 1.979, 14.125], [6.492, 1.685, 18.35], [7.498, 3.663, 18.264], [7.267, 3.784, 12.027]]}, "structure_after_r2SCAN": {"cell_angstrom": [10.5, 10.5, 29.0], "elements": "O O Si Si O O O O O Si O O O Si Si Si O O Si O Si O O Si O Si O Si O O O O O O O Si Si O Si O Si Si Si O O O Si Si O Si O O O O Si O O Si O O O O O O Si O O O O O Si O Hf O O O O Hf Hf Hf O O O O O Hf O Hf O Hf O O O O Hf Hf O O Hf O O O Hf Hf Hf O O O O Hf O O Hf O O Hf Hf O O O O O O O O Hf O Hf O O O O Hf O O O Hf Hf O Hf O O Hf O O La O O O O La O O La O La La Lu O O O O Lu La", "tags": "01011100010100111110101100111011011000000010000101000001101110110101001122121222111121212111222212121112122211222112112212211112111212212221121211111111111111111111", "positions_angstrom": [[4.548, 9.423, 6.106], [9.706, 3.649, 9.162], [1.286, 8.733, 8.715], [1.475, 0.916, 9.634], [8.43, 3.984, 14.082], [3.028, 0.98, 10.102], [8.358, 1.677, 8.276], [8.595, 7.397, 7.57], [8.01, 4.345, 7.382], [4.123, 6.814, 10.046], [7.079, 8.586, 5.617], [0.496, 1.664, 10.692], [4.397, 6.359, 8.493], [4.321, 5.8, 6.997], [2.502, 5.164, 15.603], [4.242, 9.061, 11.976], [8.973, 8.916, 9.732], [4.924, 7.837, 12.887], [0.054, 3.258, 10.476], [0.946, 1.65, 8.259], [9.364, 7.498, 8.99], [2.76, 8.645, 8.028], [5.865, 1.304, 9.479], [3.971, 3.185, 12.481], [8.089, 6.135, 5.39], [7.242, 4.876, 6.037], [1.26, 4.371, 14.942], [4.323, 1.854, 9.651], [4.184, 8.417, 10.448], [6.336, 0.711, 5.134], [3.772, 5.814, 14.84], [2.653, 6.359, 10.552], [6.229, 2.314, 7.174], [3.121, 4.048, 16.66], [0.743, 5.42, 12.47], [0.662, 1.818, 6.648], [0.393, 9.435, 6.041], [3.767, 2.085, 8.108], [6.037, 2.273, 5.576], [2.039, 2.406, 6.072], [8.977, 3.139, 7.845], [6.831, 1.205, 8.174], [6.478, 0.252, 13.115], [0.237, 0.528, 5.742], [6.647, 10.227, 7.553], [4.456, 2.57, 5.435], [3.451, 2.866, 6.691], [8.69, 8.084, 11.158], [1.895, 8.942, 5.599], [1.95, 5.185, 11.469], [9.952, 2.892, 6.563], [6.951, 3.549, 5.065], [3.434, 4.455, 6.973], [9.718, 8.455, 5.447], [8.378, 7.651, 5.982], [4.543, 2.893, 10.886], [1.449, 4.048, 10.374], [3.227, 8.516, 6.454], [7.242, 1.61, 12.598], [9.578, 3.509, 11.705], [2.851, 9.379, 12.701], [3.613, 6.975, 6.126], [5.304, 3.52, 13.349], [5.381, 6.156, 10.872], [6.135, 9.835, 6.056], [8.885, 6.611, 10.288], [0.512, 7.299, 8.892], [7.111, 8.101, 11.504], [0.296, 9.447, 7.654], [5.799, 5.492, 6.431], [6.098, 6.999, 12.104], [1.241, 9.816, 9.914], [1.165, -0.18, 22.115], [5.0, 8.574, 21.636], [0.877, 6.951, 19.972], [-0.204, -0.176, 23.588], [8.642, 5.142, 17.887], [9.002, 1.569, 23.215], [1.164, 6.82, 22.114], [9.002, 8.568, 23.218], [3.666, -0.198, 19.589], [8.888, -0.012, 19.44], [3.623, 6.611, 19.424], [6.105, 8.607, 17.959], [5.045, 6.823, 23.594], [7.48, 6.825, 18.116], [7.856, -0.181, 23.643], [4.934, 5.093, 19.581], [2.277, 1.57, 21.831], [9.955, 5.02, 19.446], [3.486, 1.64, 17.925], [5.343, 10.26, 12.037], [-0.203, 6.823, 23.588], [7.856, 3.32, 23.642], [3.749, 8.568, 23.219], [6.413, 6.82, 22.12], [3.655, 3.507, 19.563], [-0.251, 5.076, 21.631], [2.303, -0.156, 18.043], [7.525, 1.57, 21.832], [3.104, 2.07, 13.225], [8.912, 6.835, 19.686], [10.328, 3.825, 13.649], [1.164, 3.32, 22.114], [4.771, 8.54, 19.445], [7.856, 6.819, 23.645], [5.045, -0.178, 23.592], [7.525, 5.071, 21.831], [1.074, 5.04, 18.232], [4.854, 1.544, 19.504], [7.527, 8.569, 21.832], [5.045, 3.322, 23.594], [3.749, 5.069, 23.22], [0.931, 1.577, 17.948], [0.646, 9.057, 14.651], [3.75, 1.569, 23.221], [7.363, 10.219, 18.135], [6.169, 6.837, 19.947], [-0.25, 8.574, 21.631], [4.999, 5.075, 21.637], [3.362, 8.508, 17.841], [-0.204, 3.321, 23.586], [2.604, 3.321, 23.642], [2.826, -0.055, 16.057], [0.939, 3.244, 20.024], [10.21, 1.531, 19.576], [6.16, 3.353, 19.957], [6.414, -0.181, 22.12], [6.141, -0.236, 19.988], [8.996, 3.091, 19.295], [5.966, 5.218, 17.843], [2.604, -0.18, 23.643], [1.987, 6.992, 18.276], [-0.251, 1.575, 21.629], [2.278, 8.57, 21.828], [0.936, -0.198, 19.966], [9.001, 5.07, 23.216], [6.413, 3.32, 22.12], [4.998, 1.575, 21.636], [2.143, 3.238, 18.301], [8.669, 8.525, 17.845], [2.604, 6.82, 23.641], [9.999, 8.618, 19.484], [2.277, 5.07, 21.83], [9.695, 8.524, 12.284], [0.589, -0.118, 12.87], [0.846, 8.68, 17.952], [5.776, 0.707, 14.515], [1.894, 6.542, 16.294], [6.864, 5.93, 12.984], [4.101, 1.842, 15.461], [7.716, 9.867, 13.675], [6.699, 3.093, 15.981], [2.807, 8.38, 15.02], [7.461, 6.928, 16.05], [6.13, 5.211, 15.179], [8.875, 8.669, 15.309], [7.964, 1.787, 14.818], [3.198, 4.575, 12.271], [8.212, 0.308, 16.403], [10.158, 1.854, 13.976], [6.231, 1.437, 18.064], [7.265, 3.421, 18.029], [7.176, 3.788, 11.915]]}, "run_times": ["melt and quench of 2 cells with the learned potential PET-MAD, 64 runs (164 atoms): 2,238 to 6,788 s each on 4 vCPUs (AMD EPYC, Intel Xeon).", "r²SCAN relaxation, 128 runs (164 atoms): 142 to 1,430 s each on 16 vCPUs (AMD EPYC, Intel Xeon).", "HSE06 single point, 4 runs (164 atoms): 454 to 847 s each on 16 vCPUs (AMD EPYC, Intel Xeon)."]}